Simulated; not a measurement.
{"formula": "HfMn6Ge6", "space_group": "P6/mmm", "property": "dilute substitutional solute", "of": {"solute": "S"}, "method": {"name": "r²SCAN supercell, relaxed in a fixed cell and corrected for its strain", "program": "dft", "known_error": "In pure non-magnetic metals, plain r²SCAN missed 22 measured heats of solution by 0.13 eV on average and up to 0.5, 32 changes of volume by 0.6 Å³ and up to 3.8, with transition metals' the worst, and 18 bindings with a vacancy by 0.07 eV and up to 0.2, and all three heats at saturation were 0.3 to 0.7 eV too high; no compound was checked; no magnet was checked in this functional."}, "notes": ["One atom of S took the place of one of Ge or Mn or Hf in an antiferromagnetic supercell of 104 atoms that repeats every 10.2 Å, and the atoms were relaxed in the fixed cell. Each of five unlike sites was calculated.", "An element's sites are numbered in the order in which the structure lists them.", "The values leave out spin–orbit coupling.", "The remaining notes are on the crystal's structure and ground state.", "r²SCAN can give a metal moments that are too large, or that the real one lacks, and can choose the wrong order."], "structure": {"cell": {"a": 5.092, "c": 8.13}, "sites": [["Hf", "1a", 0, 0, 0], ["Mn", "6i", 0.5, 0, 0.2492], ["Ge", "2c", "1/3", "2/3", 0], ["Ge", "2d", "1/3", "2/3", 0.5], ["Ge", "2e", 0, 0, 0.3387]], "relaxed_in": "r²SCAN", "starting_structure": "a calculated one from the Materials Project"}, "values": {"replaces": "Ge", "site": ["Ge", "2e", 0, 0, 0.3387], "heat_of_solution_from_its_element_eV": -0.04, "chemical_potential_of_the_replaced_atom_for_that_heat_from_its_element_eV": 0.0, "heat_of_solution_at_saturation_eV": 1.92, "change_of_volume_Å3_per_solute_atom": 3.3}, "ground_state": {"method": "r²SCAN", "program": "dft", "energy_above_hull_meV_per_atom": 6, "magnetic_order": "antiferromagnetic"}, "notes_on_the_results": {"notes": ["Its heat of solution on Ge3 is −0.04 eV, counted from orthorhombic S₈ (space group Fddd), so dissolving it gives off heat. That is for the growth of the host that favours the solute most, with a chemical potential, counted from the element at 0 K, of 0.00 eV for Ge, in equilibrium with elemental Ge. The heat would be −0.04 eV on Ge2, 0.37 eV on Ge1, 2.02 eV on Mn and 2.42 eV on Hf, in the growth that favours each. At saturation the heat on Ge3 is 1.92 eV, with chemical potentials, counted from the elements at 0 K, of −1.97 eV for S and 0.00 eV for Ge, in equilibrium with elemental Ge, solid Mn₅Ge₃ from the Materials Project, solid HfMnGe from the Materials Project and solid HfGeS from the Materials Project. The higher the heat at saturation, the less dissolves.", "With the S on Ge3, relaxing moves the nearest atoms: 1 Ge by 0.22 Å outwards; 6 Mn by 0.01 Å inwards; 1 Hf by 0.02 Å outwards. The S ends 0.30 Å off the site, and as nearest neighbours has 1 Hf at 2.47 Å, 6 Mn at 2.57 Å and 1 Ge at 3.14 Å. By the cell's stress and the host's bulk modulus, each atom of S would swell the crystal by 3.3 Å³, or 23% of a mean atom's volume. The S itself has next to no moment. The cell has a net moment of 0.91 μB.", "On Ge2 the S would change the volume by +1.5 Å³, and has 6 Mn at 2.45 Å and 3 Ge at 3.09 Å. On Ge1 it would change the volume by −1.1 Å³, and has 6 Mn at 2.46 Å, 3 Hf at 2.88 Å and 3 Ge at 3.03 Å. On Mn it would change the volume by +14.3 Å³, ends 0.97 Å off the site, and has 2 Mn at 2.21 Å, 1 Ge at 2.27 Å and 1 Hf at 2.53 Å. On Hf it would change the volume by +8.3 Å³, ends 1.03 Å off the site, and has 2 Mn at 2.35 Å and 4 Ge at 2.38 to 2.78 Å.", "No site between the atoms was calculated. Each cell was relaxed again after the S had been pushed 0.3 Å off its place, so that no symmetry could hold it. That lowered the cell's energy by 0.64 eV for the lone S on Mn and 1.02 eV for the lone S on Hf, and the results above are for those forms. A lower form may still have been missed. Zero-point motion and the entropy of vibrations are left out."]}, "run_times": {"this_property": ["Choice of a supercell: 2 s on 16 vCPUs (AMD EPYC).", "r²SCAN single point (26 atoms, 576 k-points, spin-polarised): 2.2 min on 4 vCPUs (AMD EPYC 9R45).", "r²SCAN single point, 6 runs (spin-polarised): from 61 s (26 atoms, 576 k-points) to 9.5 min (104 atoms, 144 k-points) on 16 vCPUs (AMD EPYC), summing to 36 min.", "r²SCAN single point, 3 runs (104 atoms, 144 k-points, spin-polarised): 11 to 32 min each on 32 vCPUs (Intel Xeon), summing to 70 min.", "r²SCAN relaxation in a fixed cell, 17 runs (104 atoms, 18 k-points, spin-polarised): from 2.8 min (4 steps) to 16 min (9 steps) on 16 vCPUs (AMD EPYC), summing to 1.9 h.", "Together these used 77 vCPU-hours.", "Its runs, timed or not, include those on the perfect crystal, but not any shared ones behind its elements' energies and its competing phases."]}}